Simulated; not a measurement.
{"about": "The threshold displacement energy is the least kinetic energy that one atom of a crystal has to be given for a defect to be left behind. It decides which ions and electrons damage the crystal in plasma etching, ion implantation and electron microscopy, and it depends strongly on the direction of the kick.", "case": "O, bonded to 4 Al, in Al2O3 (corundum structure), kicked in one direction (about 3° off [1 1 −2 0], 24° from pointing at a bonded neighbour)", "series": ["Displacing O, bonded to 4 Al, in Al2O3 (corundum structure), as the kick's direction (indexed in hexagonal axes) changes", "Displacing an atom X, bonded to 4 A, in crystals A2X3 of the corundum structure, with the kick's direction fixed (about 3° off [1 1 −2 0], 24° from pointing at a bonded neighbour), as the crystal changes"], "method": "Born–Oppenheimer molecular dynamics in r²SCAN, in VASP (plane waves to 400 eV, the PAW files Al_GW, O_GW_new, the Γ point alone, no spin, and Gaussian smearing of 0.1 eV), in a cell of 190 atoms at the lattice constants of r²SCAN. One atom of the relaxed crystal is given the kick, and our own velocity Verlet integrator moves the atoms on VASP's forces. Friction on the half of the atoms that lie farthest from the kick stands in for the rest of the crystal. A trajectory ends once every atom is back on a site of its own element, though not necessarily its first one, or once the damage has stopped changing. What is left is then relaxed, and counts as damage if an atom is still out of place and the cell lies over 0.5 eV above the perfect one. The kick is raised in strides of 20%, or more while no atom gets far, and the first stride that leaves damage is halved. Where an atom first went over 1.8 bonds and came back, at under two thirds of the threshold, the kicks 9.5% on either side are tried too.", "limits": "The nuclei are classical and start at rest, with no thermal or zero-point motion, which would blur the threshold. The electrons stay in their lowest state without spin, so excited states and doping play no part. The cell as a whole is neutral, though a vacancy and an interstitial in it can take opposite charges. Damage counts as lasting if it's still there at the end, however small the barrier to its healing, so much of it may not survive at room temperature. A stronger kick doesn't always leave more damage, and a narrow window of damage can be missed between the kicks that were tried, or below them.", "tests_of_the_method": "The cell's size, the friction and the rules for ending a trajectory were tested without DFT, on 180 thresholds in eight classical models of Si, diamond, SiC, GaN, CdTe, quartz and MgO, against longer runs in cells of about 4,000 atoms with no friction, and with the damage relaxed in both. Of the thresholds for any damage, 60% were the same and 86% within 20%, but 8% differed by over a factor of 1.5, and those for a vacancy and an interstitial did about as well. In the same models a search in steps of 9.5% found a lower window of damage in a tenth of the cases, a median 30% lower. The PAW files' errors at short range are from two free atoms' energy in r²SCAN, in VASP at 400 eV, less that with all electrons, in PySCF. Of 24 relaxed vacancy–interstitial pairs that were drawn at random (in Al2O3, AlN, GaAs, Ge, MgO, Si3N4, SiC, SiGe, SiO2), and run for 0.5 ps at about 250 K, 24 lasted. ", "lab_check": "In oxides this method missed its check against measurements. It sets r²SCAN's least threshold for a vacancy and an interstitial, over 10 to 16 directions, against one study's least threshold for each atom, as measured by irradiation with electrons: Al in Al2O3, 16.4 against 18 eV (−9%, Radiation Effects 74, 181 (1983)); O in Al2O3, 21.6 against 76 eV (−72%, Radiation Effects 74, 181 (1983)); O in MgO, 19.7 against 49 eV (−60%, J. Chem. Phys. 90, 807 (1989)). Other measurements for O in Al2O3 run from 40 to 90 eV. The median error is 60%, against a pass mark of 25%. Of the 3 pairs whose measured values differ by a factor of 1.5 or more, 3 are in the right order, against a mark of 80%, and the error in their log ratios is 81% of those ratios' size, against a mark of 50%. That is 3 of the 6 atoms that were planned, and the rest were left out for their cost and their little use in chips. Our damage may be among any element and has to last only a picosecond or less, whereas a measurement is put down to one element, and sees only defects that last far longer. The cause of the miss isn't known. These lowest pairs were each run for 0.5 ps at about 280 K and at 890 K. That of O in Al2O3 healed in one of its two runs, but the next lowest, at 23.7 eV, lasted, as did the other two.", "crystal_in_r²SCAN": {"name": "Al2O3 (corundum structure)", "axes_in_which_directions_are_indexed_Å": {"a": [4.753, 0.0, 0.0], "b": [-2.376, 4.116, 0.0], "c": [0.0, 0.0, 12.973]}, "volume_per_atom_Å³": 8.46, "masses_Da": {"Al": 26.98, "O": 16.0}, "shortest_distance_between_the_supercell's_images_Å": 12.7, "the_struck_atom's_bonds_Å": {"Al": [1.85, 1.85, 1.97, 1.97]}, "the_struck_atom's_Bader_charge": -1.68, "mean_Bader_charges": {"Al": 2.52, "O": -1.68}}, "direction": {"name": "about 3° off [1 1 −2 0], 24° from pointing at a bonded neighbour", "unit_vector": [0.515, 0.856, -0.049], "atoms_near_its_line": [{"element": "Al", "ahead_Å": 1.69, "aside_Å": 0.76}, {"element": "O", "ahead_Å": 2.4, "aside_Å": 1.55}, {"element": "O", "ahead_Å": 2.54, "aside_Å": 1.31}, {"element": "Al", "ahead_Å": 4.0, "aside_Å": 1.75}, {"element": "Al", "ahead_Å": 4.06, "aside_Å": 1.74}, {"element": "O", "ahead_Å": 4.75, "aside_Å": 0.25}]}, "threshold_displacement_energy_in_r²SCAN": {"for_any_lasting_damage": {"eV": 41.0, "between_eV": [39.1, 42.8]}, "for_a_vacancy_and_an_interstitial": {"eV": 41.0, "between_eV": [39.1, 42.8]}, "about": "Each is the middle of the two kicks that it lies between. The second needs an empty site: one that is left over when as many sites as possible are each given an atom of their own, within 0.8 of their shortest bond, or 0.65 for an atom of another element that has a nearer site. The second is usually sought up to three times the first, or 153 eV. The first also counts switched bonds and swapped atoms, if they cost over 0.5 eV. Either counts damage among any of the crystal's elements, and not only the struck one."}, "kicks_tried_in_r²SCAN": [{"kick_eV": 11.9, "outcome": "no damage: the crystal healed", "farthest_move_of_the_struck_atom_Å": 1.0, "most_kinetic_energy_of_another_atom_eV": 3.6, "fs": 50, "steps": 24, "drift_in_energy_as_percent_of_the_kick": 1.1}, {"kick_eV": 17.2, "outcome": "no damage: the crystal healed", "farthest_move_of_the_struck_atom_Å": 1.29, "most_kinetic_energy_of_another_atom_eV": 5.3, "fs": 60, "steps": 30, "drift_in_energy_as_percent_of_the_kick": 1.0}, {"kick_eV": 20.6, "outcome": "no damage: the crystal healed", "farthest_move_of_the_struck_atom_Å": 1.48, "most_kinetic_energy_of_another_atom_eV": 6.4, "fs": 64, "steps": 33, "drift_in_energy_as_percent_of_the_kick": 0.8}, {"kick_eV": 24.8, "outcome": "no damage: the crystal healed", "farthest_move_of_the_struck_atom_Å": 1.73, "most_kinetic_energy_of_another_atom_eV": 7.7, "fs": 62, "steps": 37, "drift_in_energy_as_percent_of_the_kick": 0.6}, {"kick_eV": 29.7, "outcome": "no damage: the crystal healed", "farthest_move_of_the_struck_atom_Å": 2.03, "most_kinetic_energy_of_another_atom_eV": 9.2, "fs": 62, "steps": 42, "drift_in_energy_as_percent_of_the_kick": 0.6}, {"kick_eV": 35.7, "outcome": "no damage: the crystal healed", "farthest_move_of_the_struck_atom_Å": 2.43, "most_kinetic_energy_of_another_atom_eV": 10.8, "fs": 82, "steps": 51, "drift_in_energy_as_percent_of_the_kick": 1.3}, {"kick_eV": 39.1, "outcome": "no damage: the crystal healed", "farthest_move_of_the_struck_atom_Å": 2.74, "most_kinetic_energy_of_another_atom_eV": 11.7, "fs": 171, "steps": 90, "drift_in_energy_as_percent_of_the_kick": 1.7}, {"kick_eV": 42.8, "outcome": "damage (empty sites: 1 O; atoms between sites or sharing one: 2 O)", "farthest_move_of_the_struck_atom_Å": 4.34, "most_kinetic_energy_of_another_atom_eV": 12.6, "stored_energy_eV": 11.68, "fs": 278, "steps": 106, "drift_in_energy_as_percent_of_the_kick": 1.0}], "course_of_the_weakest_damaging_kick_in_r²SCAN": {"kick_eV": 42.8, "columns": ["fs", "the struck atom's distance from its site, Å", "its kinetic energy, eV", "the cell's potential energy, eV"], "rows": [[2.51, 0.56, 37.43, 5.27], [4.18, 0.89, 25.04, 16.37], [5.55, 1.09, 17.7, 18.94], [8.64, 1.43, 17.59, 11.71], [12.67, 1.86, 13.81, 19.64], [18.28, 2.41, 9.0, 22.3], [28.74, 3.06, 3.3, 26.38], [42.77, 3.51, 0.31, 30.37], [61.84, 3.59, 0.26, 28.66], [94.38, 3.97, 0.29, 25.77], [138.94, 3.98, 0.16, 24.19], [210.92, 4.22, 0.16, 21.74]], "highest_potential_energy": {"eV": 30.37, "as_percent_of_the_kick": 71, "fs": 42.8, "the_struck_atom's_distance_from_its_site_Å": 3.51}, "most_kinetic_energy_of_another_atom": {"element": "Al", "eV": 12.56, "fs": 8.6}, "closest_approaches_Å": {"Al–Al": 2.13, "Al–O": 1.14, "O–O": 1.29}, "error_of_the_PAW_files_for_two_free_atoms_that_close_as_percent_of_the_kick": {"Al–O": -0.4, "O–O": 0.1}}, "what_it_leaves_in_r²SCAN": {"kick_eV": 42.8, "the_struck_atom_ends": "sharing a site of O with an atom of O, 4.1 Å from its start", "empty_sites": [{"element": "O", "from_the_struck_atom's_site_Å": 0.0}], "atoms_out_of_place": 2, "those_atoms": [{"atom": "the struck O (number 4)", "moved_Å": 4.13, "nearest_site": "O", "from_that_site_Å": 0.88, "from_the_nearest_empty_site_or_its_periodic_image_Å": 4.13, "shares_that_site_with_number": 5, "neighbours_Å": [["O", 1.41], ["Al", 1.73], ["Al", 1.92]]}, {"atom": "another O (number 5)", "moved_Å": 0.56, "nearest_site": "O", "from_that_site_Å": 0.56, "from_the_nearest_empty_site_or_its_periodic_image_Å": 3.92, "shares_that_site_with_number": 4, "neighbours_Å": [["O", 1.41], ["Al", 1.83], ["Al", 1.83], ["Al", 1.96]]}], "atoms_that_took_a_like_atom's_site": 0, "stored_energy_eV": 11.68, "stored_as_percent_of_the_kick": 27}, "energies_by_method": {"about": "Single points in VASP, without spin, on the r²SCAN structures from the kick of 42.8 eV, each less the perfect cell's energy in the same method. They show how far the methods agree on the energies behind the threshold, and aren't thresholds themselves.", "potential_energy_of_its_highest_frame": {"r²SCAN": {"eV": 30.37}, "PBEsol": {"eV": 28.7, "percent_over_r²SCAN": -5.5}, "RPBE": {"eV": 29.71, "percent_over_r²SCAN": -2.2}, "HSE06": {"eV": 29.96, "percent_over_r²SCAN": -1.4}, "with_other_settings": {"r²SCAN on four k-points": {"eV": 30.4, "percent_over_r²SCAN": 0.1}, "r²SCAN at 900 eV, with the PAW files Al_GW, O_h_GW": {"eV": 30.23, "percent_over_r²SCAN": -0.4}}, "the_methods_agree_on_its_sign": true}, "energy_stored_in_the_relaxed_damage": {"r²SCAN": {"eV": 11.68}, "PBEsol": {"eV": 10.88, "percent_over_r²SCAN": -6.9}, "RPBE": {"eV": 11.25, "percent_over_r²SCAN": -3.7}, "HSE06": {"eV": 11.42, "percent_over_r²SCAN": -2.3}, "with_other_settings": {"r²SCAN on four k-points": {"eV": 11.71, "percent_over_r²SCAN": 0.2}, "r²SCAN at 900 eV, with the PAW files Al_GW, O_h_GW": {"eV": 11.67, "percent_over_r²SCAN": -0.1}}, "the_methods_agree_on_its_sign": true}, "spin": "In r²SCAN, a start from parallel moments on the atoms around the damage finds no lower state with spin."}, "projectiles_from_r²SCAN's_threshold_for_any_damage": {"about": "The least energy with which each could hand a free atom of this element 41.0 eV, in one head-on collision. These aren't a real ion's thresholds: it loses energy on its way in and pushes on several atoms at once, but in a compound can hand on more by way of another element's atom.", "ions_eV": {"H": 184.0, "He": 64.0, "B": 42.6, "F": 41.3, "Ar": 50.2, "As": 70.7, "Xe": 106.0}, "electron_keV": 242.0}, "structures": {"about": "Lengths are in Å, positions are Cartesian, and atoms are counted from 0.", "primitive_cell": {"symbols": ["Al", "Al", "Al", "Al", "O", "O", "O", "O", "O", "O"], "cell": [[2.3763, 1.3719, 4.3244], [-2.3763, 1.3719, 4.3244], [0.0, -2.7439, 4.3244]], "positions": [[0.0, 0.0, 8.4078], [0.0, 0.0, 4.5653], [0.0, 0.0, 11.0518], [0.0, 0.0, 1.9213], [-0.9205, -1.3719, 5.4054], [0.9205, 1.3719, 7.5676], [1.6484, -0.1112, 5.4054], [-1.6484, 0.1112, 7.5676], [-0.7279, 1.4831, 5.4054], [0.7279, -1.4831, 7.5676]]}, "struck_atom_of_the_primitive_cell": 4, "supercell_in_primitive_vectors": [[2, -3, 0], [-3, 0, 2], [0, 2, -3]], "struck_atom_of_the_supercell": {"number": 4, "starts_at": [-5.671, -4.116, -3.243]}, "supercell_after_the_kick_of_42.8_eV": {"symbols": ["Al", "Al", "Al", "Al", "O", "O", "O", "O", "O", "O", "Al", "Al", "Al", "Al", "O", "O", "O", "O", "O", "O", "Al", "Al", "Al", "Al", "O", "O", "O", "O", "O", "O", "Al", "Al", "Al", "Al", "O", "O", "O", "O", "O", "O", "Al", "Al", "Al", "Al", "O", "O", "O", "O", "O", "O", "Al", "Al", "Al", "Al", "O", "O", "O", "O", "O", "O", "Al", "Al", "Al", "Al", "O", "O", "O", "O", "O", "O", "Al", "Al", "Al", "Al", "O", "O", "O", "O", "O", "O", "Al", "Al", "Al", "Al", "O", "O", "O", "O", "O", "O", "Al", "Al", "Al", "Al", "O", "O", "O", "O", "O", "O", "Al", "Al", "Al", "Al", "O", "O", "O", "O", "O", "O", "Al", "Al", "Al", "Al", "O", "O", "O", "O", "O", "O", "Al", "Al", "Al", "Al", "O", "O", "O", "O", "O", "O", "Al", "Al", "Al", "Al", "O", "O", "O", "O", "O", "O", "Al", "Al", "Al", "Al", "O", "O", "O", "O", "O", "O", "Al", "Al", "Al", "Al", "O", "O", "O", "O", "O", "O", "Al", "Al", "Al", "Al", "O", "O", "O", "O", "O", "O", "Al", "Al", "Al", "Al", "O", "O", "O", "O", "O", "O", "Al", "Al", "Al", "Al", "O", "O", "O", "O", "O", "O"], "cell": [[11.8813, -1.3719, -4.3244], [-7.1288, -9.6036, -4.3244], [-4.7525, 10.9755, -4.3244]], "positions": [[-4.81, -2.78, -0.18], [-4.78, -2.8, -4.03], [-4.76, -2.75, 2.44], [-4.75, -2.75, -6.71], [-4.57, -0.98, -0.8], [-3.41, -1.74, -1.09], [-3.07, -2.86, -3.27], [-6.44, -2.65, -1.07], [-5.51, -1.24, -3.26], [-4.03, -4.23, -1.07], [-4.76, -5.49, 4.09], [-4.75, -5.5, 0.22], [-4.75, -5.49, 6.73], [-4.79, -5.41, -2.45], [-5.68, -6.86, 1.08], [-3.84, -4.12, 3.26], [-3.11, -5.59, 1.08], [-6.4, -5.39, 3.25], [-5.49, -4.03, 1.09], [-4.03, -6.96, 3.25], [-7.17, 1.41, -0.23], [-7.16, 1.39, -4.11], [-7.12, 1.37, 2.41], [-7.13, 1.38, -6.74], [-8.06, 0.0, -3.26], [-6.22, 2.77, -1.08], [-5.5, 1.34, -3.29], [-8.81, 1.5, -1.08], [-7.87, 2.86, -3.25], [-6.54, -0.03, -1.13], [2.38, -6.86, -0.24], [2.37, -6.87, -4.09], [2.38, -6.85, 2.4], [2.37, -6.87, -6.73], [1.46, -8.24, -3.25], [3.3, -5.5, -1.08], [4.02, -6.97, -3.24], [0.73, -6.76, -1.08], [1.65, -5.39, -3.25], [3.1, -8.34, -1.08], [0.07, -2.77, -0.24], [0.02, -2.76, -4.1], [0.01, -2.74, 2.41], [0.0, -2.74, -6.73], [-0.9, -4.13, -3.26], [0.94, -1.37, -1.08], [1.65, -2.86, -3.24], [-1.5, -2.69, -1.11], [-0.69, -1.26, -3.27], [0.76, -4.25, -1.08], [-0.01, -5.48, 4.09], [0.0, -5.48, 0.23], [0.0, -5.49, 6.73], [0.01, -5.49, -2.41], [-0.92, -6.84, 1.07], [0.92, -4.11, 3.25], [1.65, -5.6, 1.08], [-1.65, -5.37, 3.25], [-0.71, -4.01, 1.09], [0.73, -6.94, 3.24], [-2.38, 1.36, -0.26], [-2.39, 1.37, -4.08], [-2.37, 1.36, 2.39], [-2.38, 1.37, -6.73], [-3.32, 0.0, -3.22], [-1.46, 2.75, -1.08], [-0.73, 1.26, -3.24], [-4.03, 1.55, -1.12], [-3.1, 2.87, -3.25], [-1.61, -0.11, -1.09], [-2.37, -1.37, 4.09], [-2.26, -1.42, 0.3], [-2.38, -1.38, 6.73], [-2.29, -1.36, -2.49], [-3.3, -2.74, 1.12], [-1.45, 0.0, 3.24], [-0.67, -1.48, 1.1], [-4.02, -1.26, 3.26], [-3.09, 0.08, 1.07], [-1.64, -2.85, 3.25], [-4.75, 2.73, 4.08], [-4.76, 2.75, 0.23], [-4.76, 2.74, 6.72], [-4.75, 2.82, -2.41], [-5.67, 1.36, 1.07], [-3.84, 4.11, 3.24], [-3.11, 2.63, 1.07], [-6.4, 2.85, 3.24], [-5.48, 4.22, 1.08], [-4.02, 1.26, 3.23], [4.76, -2.75, -0.24], [4.72, -2.73, -4.07], [4.75, -2.74, 2.4], [4.73, -2.74, -6.72], [3.82, -4.13, -3.24], [5.67, -1.36, -1.06], [6.29, -2.9, -3.11], [3.12, -2.64, -1.08], [4.01, -1.25, -3.24], [5.47, -4.25, -1.04], [2.38, 1.38, -0.24], [2.36, 1.38, -4.08], [2.38, 1.4, 2.4], [2.37, 1.38, -6.73], [1.46, 0.01, -3.24], [3.3, 2.75, -1.08], [4.02, 1.27, -3.24], [0.74, 1.49, -1.08], [1.64, 2.86, -3.24], [3.11, -0.1, -1.07], [2.38, -1.37, 4.08], [2.39, -1.36, 0.24], [2.37, -1.37, 6.73], [2.38, -1.37, -2.4], [1.48, -2.75, 1.08], [3.29, 0.01, 3.24], [4.03, -1.48, 1.09], [0.74, -1.26, 3.25], [1.66, 0.12, 1.08], [3.11, -2.85, 3.25], [-0.01, 5.49, -0.24], [0.0, 5.49, -4.07], [-0.03, 5.48, 2.41], [0.0, 5.48, -6.72], [-0.92, 4.12, -3.24], [0.91, 6.85, -1.07], [1.65, 5.37, -3.23], [-1.65, 5.6, -1.08], [-0.73, 6.97, -3.23], [0.73, 4.01, -1.07], [-0.01, 2.74, 4.09], [0.0, 2.74, 0.24], [-0.01, 2.74, 6.73], [0.0, 2.74, -2.4], [-0.91, 1.37, 1.08], [0.91, 4.12, 3.24], [1.65, 2.65, 1.08], [-1.65, 2.85, 3.24], [-0.72, 4.23, 1.08], [0.73, 1.27, 3.24], [0.01, 0.0, 8.4], [0.0, 0.0, 4.57], [0.03, 0.01, 11.06], [0.02, 0.02, 1.94], [-0.92, -1.37, 5.41], [0.91, 1.38, 7.57], [1.64, -0.1, 5.41], [-1.65, 0.1, 7.58], [-0.73, 1.48, 5.4], [0.73, -1.48, 7.56], [-2.38, 6.85, 4.09], [-2.38, 6.86, 0.24], [-2.36, 6.85, 6.72], [-2.37, 6.86, -2.4], [-3.29, 5.49, 1.08], [-1.48, 8.22, 3.24], [-0.72, 6.74, 1.08], [-4.02, 6.96, 3.24], [-3.11, 8.34, 1.08], [-1.66, 5.37, 3.24], [7.13, -1.4, 4.04], [7.13, -1.38, 0.24], [6.98, -1.18, 6.62], [7.13, -1.4, -2.42], [6.21, -2.75, 1.09], [8.04, -0.01, 3.24], [8.78, -1.48, 1.08], [5.48, -1.26, 3.23], [6.4, 0.11, 1.08], [7.86, -2.87, 3.24], [4.76, 5.49, -0.24], [4.75, 5.49, -4.08], [4.77, 5.49, 2.41], [4.75, 5.49, -6.72], [3.83, 4.11, -3.24], [5.68, 6.86, -1.09], [6.4, 5.38, -3.24], [3.11, 5.59, -1.08], [4.03, 6.97, -3.24], [5.48, 4.0, -1.08], [4.75, 2.75, 4.08], [4.76, 2.75, 0.24], [4.74, 2.76, 6.72], [4.75, 2.74, -2.4], [3.84, 1.38, 1.08], [5.68, 4.11, 3.24], [6.4, 2.63, 1.08], [3.11, 2.86, 3.25], [4.03, 4.23, 1.08], [5.47, 1.27, 3.23]]}}, "run_times": ["r²SCAN relaxation of the crystal's own cell in VASP (10 atoms): 78 s on 16 vCPUs (AMD EPYC).", "r²SCAN relaxation in VASP (190 atoms): 475 s on 32 vCPUs (AMD EPYC).", "a leg of a r²SCAN trajectory in VASP, 12 runs (190 atoms): 337 to 3,690 s each on 32 vCPUs (AMD EPYC, Intel Xeon).", "r²SCAN relaxation after a trajectory, in VASP (190 atoms): 541 s on 32 vCPUs (AMD EPYC).", "single points in VASP (r²SCAN, PBEsol, RPBE), 3 runs (190 atoms): 118 to 139 s each on 32 vCPUs (Intel Xeon).", "single point in VASP (r²SCAN), 7 runs (190 atoms): 153 to 545 s each on 32 vCPUs (AMD EPYC, Intel Xeon).", "single points in VASP (r²SCAN, HSE06), 3 runs (190 atoms): 629 to 1,019 s each on 32 vCPUs (AMD EPYC).", "r²SCAN single point in VASP, with Bader's charges by critic2 (190 atoms): 174 s on 32 vCPUs (AMD EPYC)."]}